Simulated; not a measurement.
{"formula": "NiRe2O8·4H2O", "space_group": "P-1", "property": "band gap", "method": {"name": "HSE06, without phonons or spin–orbit coupling, but for the values that name the coupling", "program": "dft", "known_error": "In our tests on 44 magnetic insulators of 3d metals, HSE06 missed the measured gap, mostly an edge of absorption, by 0.7 eV on average, and was usually too wide."}, "notes": ["The least direct gap is taken within one spin.", "Excitations within a partly filled d shell can absorb light far below this gap.", "That is with the moments along c, and is only an estimate, since a magnet's band edges may be other states in the two methods.", "Coordinates of k are in the reciprocal axes of the conventional cell.", "The remaining notes are on the crystal's structure and ground state.", "r²SCAN+U+rVV10 can choose the wrong magnetic order, or give one to a crystal that really has none."], "caution": "The crystal's structure or ground state is in some doubt; see the notes after the results.", "values": {"band_gap_eV": 4.71, "gap_type": "between opposite spins", "valence_top_at": "zone-boundary point k = (0.5, 0, 0)", "conduction_bottom_at": "zone-boundary point k = (0, 0, 0.5)", "least_direct_gap_eV": 4.84, "least_direct_gap_at": "zone-boundary point k = (0, 0, 0.5)", "band_gap_with_spin_orbit_eV": 4.68, "sizes_of_the_largest_moments_within_atomic_spheres_μB": {"Ni": 1.74}}, "structure": {"cell": {"a": 6.807, "b": 6.289, "c": 6.89, "alpha": 66.06, "beta": 70.04, "gamma": 72.07}, "sites": [["Ni", "1a", 0, 0, 0], ["Re", "2i", 0.4269, 0.6727, 0.7108], ["O", "2i", 0.0188, 0.3341, 0.7822], ["O", "2i", 0.1225, 0.0837, 0.1849], ["O", "2i", 0.2984, 0.8993, 0.8197], ["O", "2i", 0.3031, 0.3191, 0.3863], ["O", "2i", 0.3263, 0.7186, 0.496], ["O", "2i", 0.386, 0.4047, 0.9112], ["H", "2i", 0.1259, 0.3303, 0.6459], ["H", "2i", 0.104, 0.5457, 0.2598], ["H", "2i", 0.1951, -0.0433, 0.2915], ["H", "2i", 0.2198, 0.1928, 0.0925]], "relaxed_in": "r²SCAN+U+rVV10 (U = 2.4 eV on Ni)", "starting_structure": "a measured one from the Crystallography Open Database"}, "ground_state": {"method": "r²SCAN+U+rVV10", "program": "dft", "energy_above_hull_meV_per_atom": 0, "band_gap_eV": 3.59, "band_gap_with_spin_orbit_eV": 3.56, "magnetic_order": "ferromagnetic", "kind_of_order_is_decided_in_this_method": false}, "notes_on_the_results": {"notes": ["The valence top is in the majority spin, and the conduction bottom in the other.", "The gap with spin–orbit coupling is HSE06's, less the 0.03 eV that the coupling takes from the gap in r²SCAN+U+rVV10 on this structure.", "The remaining notes are on the crystal's structure and ground state.", "Its volume ends 8% smaller and its cell's b ends 7% shorter than in the measured structure from which it began. The calculation leaves out thermal and zero-point expansion.", "The magnetic order is undecided, since the lowest states are too close to rank with confidence.", "The gap depends on the order: in r²SCAN+U+rVV10 and on the same k-points, another state, with opposed spins and no net moment, has a gap that is 0.10 eV wider."]}, "run_times": {"this_property": ["HSE06 single point with band energies (23 atoms, 3×3×3 k-mesh, bands at 7 k-points, spin-polarised): 30 s on 16 vCPUs (AMD EPYC)."]}}